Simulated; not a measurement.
{"formula": "AlCr3O6", "space_group": "P-3m1", "property": "relaxed structure and formation energy", "method": {"name": "r²SCAN+U (U = 1 eV on Cr)", "program": "dft", "known_error": "On oxides and halides with a U in our tests, it missed measured formation enthalpies by 0.03 eV per atom and volumes by 1% on average. Its competing phases and elements may have used any of our builds. Put on one zero, their energies agreed within 0.13 meV per atom in nine of ten, but about one magnetic run in fifty ended in another state."}, "notes": ["A learned potential took the relaxation's first steps, and DFT finished it. No distortion of lower symmetry was looked for, except any that an order of spins or orbitals brings, so the crystal may be unstable against one.", "The hull is built from a list of measured and predicted phases of these elements, in the same method. Most of those were relaxed by a learned potential and then loosely by DFT, which in a few left the potential's cell as it was.", "The energies of the metals with a U, and of O₂, F₂ and Cl₂, each have a shift that is fitted to measured formation enthalpies.", "A label such as Al1 counts that element's sites, in the structure's order.", "The formation energy is relative to fcc Al, Cr's fitted energy and O₂'s fitted energy.", "In our tests on oxides, the gap in r²SCAN with a U missed measured ones by 0.5 eV on average, and was about as often too wide as too narrow.", "r²SCAN+U can choose the wrong magnetic order, or give one to a crystal that really has none."], "caution": "Some of these results are doubtful; see the notes after them.", "structure": {"cell": {"a": 5.805, "c": 14.157}, "sites": [["Al", "2c", 0, 0, 0.3726], ["Al", "2d", "1/3", "2/3", 0.046], ["Cr", "1a", 0, 0, 0], ["Cr", "2d", "1/3", "2/3", 0.6702], ["Cr", "3f", 0.5, 0, 0.5], ["Cr", "6i", 0.1701, 0.8299, 0.8324], ["O", "2c", 0, 0, 0.2441], ["O", "2d", "1/3", "2/3", 0.4355], ["O", "2d", "1/3", "2/3", 0.9184], ["O", "6i", 0.162, 0.838, 0.0817], ["O", "6i", 0.1686, 0.8314, 0.5839], ["O", "6i", 0.4816, 0.5184, 0.7581]], "relaxed_in": "r²SCAN+U (U = 1 eV on Cr)", "before_relaxation": {"source": "a calculated one from the Materials Project", "space_group": "P-3m1", "cell": {"a": 5.908, "c": 14.482}, "sites": [["Al", "2c", 0, 0, 0.373], ["Al", "2d", "1/3", "2/3", 0.0452], ["Cr", "1a", 0, 0, 0], ["Cr", "2d", "1/3", "2/3", 0.6711], ["Cr", "3f", 0.5, 0, 0.5], ["Cr", "6i", 0.17, 0.83, 0.832], ["O", "2c", 0, 0, 0.2449], ["O", "2d", "1/3", "2/3", 0.4368], ["O", "2d", "1/3", "2/3", 0.9188], ["O", "6i", 0.1622, 0.8378, 0.0819], ["O", "6i", 0.1685, 0.8315, 0.5842], ["O", "6i", 0.4814, 0.5186, 0.7583]]}}, "values": {"formation_energy_eV_per_atom": -2.55, "energy_above_hull_meV_per_atom": 80, "band_gap_eV": 1.32, "density_g_per_cm3": 4.49, "volume_Å3_per_atom": 10.33, "magnetic_order": "ferrimagnetic", "kind_of_order_is_decided_in_this_method": false, "net_moment_μB_per_formula_unit": 0.0, "dimensions_of_bonding": 3, "is_polar": false, "nearest_neighbours_Å": {"Al–O": 1.79, "Cr–O": 1.89}, "neighbours": {"Al1 and Al2": "4 O at 1.79 to 1.82 Å [AlO₄ tetrahedron, angles 106 to 112°]", "Cr1, Cr2, Cr3 and Cr4": "6 O at 1.89 to 2.07 Å [CrO₆ octahedron, angles 83 to 96°]", "O1, O3, O4 and O5": "1 Al at 1.79 to 1.82 Å and 3 Cr at 2.00 to 2.07 Å", "O2 and O6": "3 Cr at 1.89 to 1.94 Å"}, "shortest_distances_of_other_pairs_Å": {"Cr–Cr": 2.82, "Al–Cr": 3.37, "Al–Al": 3.6}, "lowest_mixture_of_other_formulas": [{"formula": "Cr2O3", "space_group": "R-3c", "share_of_atoms": 0.75, "formation_energy_eV_per_atom": -2.375, "structure_is_from": "the Materials Project"}, {"formula": "Al2O3", "space_group": "R-3c", "share_of_atoms": 0.25, "formation_energy_eV_per_atom": -3.397, "structure_is_from": "the Materials Project"}], "energy_above_that_mixture_meV_per_atom": 80}, "notes_on_the_results": {"notes": ["Through its 4 O, each Al shares corners with 12 Cr. Through its 6 O, Cr1 shares edges with 6 Cr, and corners with 6 Al. Through its 6 O, Cr2 shares edges with 6 Cr, and corners with 3 Al. Through their 6 O, Cr3 and Cr4 each share edges with 6 Cr, and corners with 4 Al.", "No other structure of this formula was found to lie lower.", "The magnetic order is undecided, since the lowest states are too close to rank with confidence. Its opposed Cr moments are equal, as in an antiferromagnet, and it counts as ferrimagnetic only because no symmetry relates their sites.", "In rougher runs, whose k-points may differ, another magnetic order lies only 1.2 meV per Cr above the one that is given, and has a gap in r²SCAN+U that is about 0.4 eV wider.", "In its magnetic order, a distortion shifts atoms by up to 0.02 Å, which is averaged out in the structure that is given.", "Occupations of the d shells' natural orbitals, out of 1 for each spin, with U = 1 eV on Cr: Cr1, majority 0.99 × 2, 0.98, 0.30 × 2 and minority 0.24 × 2, 0.10 × 2, 0.09; Cr2, majority 0.98 × 3, 0.32, 0.31 and minority 0.25, 0.24, 0.10, 0.09 × 2; Cr3, majority 0.98 × 3, 0.35, 0.27 and minority 0.27, 0.20, 0.11, 0.10, 0.08; Cr4, majority 0.99, 0.98 × 2, 0.33, 0.29 and minority 0.26, 0.23, 0.11, 0.09 × 2.", "Whether the band gap is direct is left open, since the calculated cell is nearly 3 copies of a smaller one, whose bands it folds together."]}, "run_times": {"relaxation_and_ground_state": ["The learned potential PET-OMat, first guess at the structure, which DFT may not use (40 atoms): 15 s on 4 vCPUs (Intel Xeon).", "r²SCAN+U single point, 68 runs (spin-polarised): from 7 s (40 atoms, 36 k-points, light settings) to 4.2 min (80 atoms, 96 k-points) on 16 vCPUs, summing to 29 min.", "r²SCAN+U single point (40 atoms, 36 k-points, light settings): 8 s on 4 vCPUs (AMD EPYC).", "r²SCAN+U relaxation, 7 runs (spin-polarised): from 17 s (40 atoms, 36 k-points, 6 steps) to 89 s (80 atoms, 12 k-points, 6 steps) on 16 vCPUs (AMD EPYC), summing to 5.2 min.", "r²SCAN+U single point with band energies, 2 runs (40 atoms, 192 k-points, spin-polarised): 1.9 min (bands at 36 k-points) and 2.0 min (bands at 49 k-points) on 16 vCPUs (AMD EPYC).", "Together these used 10 vCPU-hours."]}}